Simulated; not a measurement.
{"formula": "Ba3Sc4O9", "space_group": "R-3m", "property": "shifts of the vibrations at Γ with pressure", "method": {"name": "harmonic modes at Γ, from force constants by perturbation theory in r²SCAN, in cells with 2% less and more volume, with the shape and atoms relaxed", "program": "The DFT code, with our own scripts for the modes and their slopes", "known_error": "In our tests on 14 insulators without moments, half of 62 measured slopes, all under 10 cm⁻¹ per GPa, were met within 0.4, and nine in ten within 1.1."}, "notes": ["A Grüneisen parameter is −d ln ν/d ln V, and a slope is that times the frequency over the bulk modulus, both at zero pressure and 0 K.", "A line whose frequency is imaginary or zero is given no shift.", "In our tests, two codes' Grüneisen parameters differed by up to 0.15 for lines above 170 cm⁻¹, and mostly by up to 0.4 for those from 90 to 150, and none under 90 was compared. For a line near 90 cm⁻¹ that pressure softens fast, they were −5.9 and −4.4.", "Polar modes are taken at their transverse frequencies.", "A negative frequency is an imaginary one.", "Wavevectors q are in the reciprocal axes of the conventional cell.", "The remaining notes are on the crystal's structure and ground state.", "The gap in r²SCAN is typically 20 to 30% too narrow, by our tests."], "caution": "Some of these results are doubtful; see the notes after them.", "values": {"highest_mode_slope_cm-1_per_GPa": null, "highest_mode_gruneisen_parameter": null, "least_gruneisen_parameter_of_modes_from_50_cm-1": null, "modes": [{"frequency_cm-1": -58, "symmetry": "A2g", "allowed_in": "neither Raman nor infrared", "gruneisen_parameter": null, "slope_cm-1_per_GPa": null, "kinetic_energy_and_motion": "O 100%"}, {"frequency_cm-1": 62, "symmetry": "A2u", "allowed_in": "infrared", "gruneisen_parameter": null, "slope_cm-1_per_GPa": null, "kinetic_energy_and_motion": "Ba 86%"}, {"frequency_cm-1": 88, "symmetry": "Eg", "allowed_in": "Raman", "gruneisen_parameter": null, "slope_cm-1_per_GPa": null, "kinetic_energy_and_motion": "Ba 96%"}, {"frequency_cm-1": 95, "symmetry": "A1u", "allowed_in": "neither Raman nor infrared", "gruneisen_parameter": null, "slope_cm-1_per_GPa": null, "kinetic_energy_and_motion": "O 100%"}, {"frequency_cm-1": 97, "symmetry": "Eu", "allowed_in": "infrared", "gruneisen_parameter": null, "slope_cm-1_per_GPa": null, "kinetic_energy_and_motion": "Ba 56%, O 29%"}, {"frequency_cm-1": 114, "symmetry": "Eu", "allowed_in": "infrared", "gruneisen_parameter": null, "slope_cm-1_per_GPa": null, "kinetic_energy_and_motion": "Ba 73%, O 19%"}, {"frequency_cm-1": 137, "symmetry": "A1g", "allowed_in": "Raman", "gruneisen_parameter": null, "slope_cm-1_per_GPa": null, "kinetic_energy_and_motion": "Ba 96%"}, {"frequency_cm-1": 153, "symmetry": "A2u", "allowed_in": "infrared", "gruneisen_parameter": null, "slope_cm-1_per_GPa": null, "kinetic_energy_and_motion": "Ba 56%, O 22%, Sc 22%"}, {"frequency_cm-1": 158, "symmetry": "Eu", "allowed_in": "infrared", "gruneisen_parameter": null, "slope_cm-1_per_GPa": null, "kinetic_energy_and_motion": "O 84%"}, {"frequency_cm-1": 163, "symmetry": "A1u", "allowed_in": "neither Raman nor infrared", "gruneisen_parameter": null, "slope_cm-1_per_GPa": null, "kinetic_energy_and_motion": "O 100%"}, {"frequency_cm-1": 166, "symmetry": "Eg", "allowed_in": "Raman", "gruneisen_parameter": null, "slope_cm-1_per_GPa": null, "kinetic_energy_and_motion": "O 88%"}, {"frequency_cm-1": 220, "symmetry": "Eu", "allowed_in": "infrared", "gruneisen_parameter": null, "slope_cm-1_per_GPa": null, "kinetic_energy_and_motion": "Sc 59%, O 40%; stretches Sc–O"}, {"frequency_cm-1": 238, "symmetry": "A1g", "allowed_in": "Raman", "gruneisen_parameter": null, "slope_cm-1_per_GPa": null, "kinetic_energy_and_motion": "Sc 98%; stretches Sc–O"}, {"frequency_cm-1": 290, "symmetry": "A2u", "allowed_in": "infrared", "gruneisen_parameter": null, "slope_cm-1_per_GPa": null, "kinetic_energy_and_motion": "Sc 57%, O 43%; stretches Sc–O"}, {"frequency_cm-1": 294, "symmetry": "Eu", "allowed_in": "infrared", "gruneisen_parameter": null, "slope_cm-1_per_GPa": null, "kinetic_energy_and_motion": "O 71%, Sc 29%"}, {"frequency_cm-1": 303, "symmetry": "Eg", "allowed_in": "Raman", "gruneisen_parameter": null, "slope_cm-1_per_GPa": null, "kinetic_energy_and_motion": "Sc 80%, O 17%"}, {"frequency_cm-1": 325, "symmetry": "Eu", "allowed_in": "infrared", "gruneisen_parameter": null, "slope_cm-1_per_GPa": null, "kinetic_energy_and_motion": "O 68%, Sc 31%"}, {"frequency_cm-1": 349, "symmetry": "A2u", "allowed_in": "infrared", "gruneisen_parameter": null, "slope_cm-1_per_GPa": null, "kinetic_energy_and_motion": "Sc 51%, O 49%"}, {"frequency_cm-1": 360, "symmetry": "Eg", "allowed_in": "Raman", "gruneisen_parameter": null, "slope_cm-1_per_GPa": null, "kinetic_energy_and_motion": "O 70%, Sc 30%; stretches Sc–O"}, {"frequency_cm-1": 360, "symmetry": "A1g", "allowed_in": "Raman", "gruneisen_parameter": null, "slope_cm-1_per_GPa": null, "kinetic_energy_and_motion": "Sc 80%, O 18%"}, {"frequency_cm-1": 367, "symmetry": "Eu", "allowed_in": "infrared", "gruneisen_parameter": null, "slope_cm-1_per_GPa": null, "kinetic_energy_and_motion": "O 83%, Sc 17%"}, {"frequency_cm-1": 381, "symmetry": "Eg", "allowed_in": "Raman", "gruneisen_parameter": null, "slope_cm-1_per_GPa": null, "kinetic_energy_and_motion": "Sc 71%, O 29%"}, {"frequency_cm-1": 459, "symmetry": "Eu", "allowed_in": "infrared", "gruneisen_parameter": null, "slope_cm-1_per_GPa": null, "kinetic_energy_and_motion": "O 91%; stretches Sc–O"}, {"frequency_cm-1": 464, "symmetry": "A1g", "allowed_in": "Raman", "gruneisen_parameter": null, "slope_cm-1_per_GPa": null, "kinetic_energy_and_motion": "O 87%"}, {"frequency_cm-1": 491, "symmetry": "A2u", "allowed_in": "infrared", "gruneisen_parameter": null, "slope_cm-1_per_GPa": null, "kinetic_energy_and_motion": "O 66%, Sc 33%"}, {"frequency_cm-1": 497, "symmetry": "Eu", "allowed_in": "infrared", "gruneisen_parameter": null, "slope_cm-1_per_GPa": null, "kinetic_energy_and_motion": "O 96%; stretches Sc–O"}, {"frequency_cm-1": 507, "symmetry": "Eg", "allowed_in": "Raman", "gruneisen_parameter": null, "slope_cm-1_per_GPa": null, "kinetic_energy_and_motion": "O 95%; stretches Sc–O"}, {"frequency_cm-1": 600, "symmetry": "A2u", "allowed_in": "infrared", "gruneisen_parameter": null, "slope_cm-1_per_GPa": null, "kinetic_energy_and_motion": "O 98%; stretches Sc–O"}, {"frequency_cm-1": 658, "symmetry": "A1g", "allowed_in": "Raman", "gruneisen_parameter": null, "slope_cm-1_per_GPa": null, "kinetic_energy_and_motion": "O 94%; stretches Sc–O"}, {"frequency_cm-1": 728, "symmetry": "A2u", "allowed_in": "infrared", "gruneisen_parameter": null, "slope_cm-1_per_GPa": null, "kinetic_energy_and_motion": "O 93%; stretches Sc–O"}], "bulk_modulus_GPa": 131, "percent_change_of_axes_for_1_percent_of_volume": {"a": 0.34, "c": 0.32}}, "structure": {"cell": {"a": 5.789, "c": 23.816}, "sites": [["Ba", "3a", 0, 0, 0], ["Ba", "6c", 0, 0, 0.4211], ["Sc", "6c", 0, 0, 0.1577], ["Sc", "6c", 0, 0, 0.2821], ["O", "9e", 0.5, 0, 0], ["O", "18h", 0.1614, 0.8386, 0.7769]], "relaxed_in": "r²SCAN", "starting_structure": "a calculated one, made by putting other elements into a structure from the Materials Project or the Crystallography Open Database and relaxing it with the learned potential PET-OMat"}, "ground_state": {"method": "r²SCAN", "program": "dft", "energy_above_hull_meV_per_atom": 0, "magnetic_order": "none"}, "notes_on_the_results": {"notes": ["An imaginary frequency means that in r²SCAN the crystal would distort along that vibration. Moving the atoms along the vibration at 58i cm⁻¹ would lower the space group to R-3.", "No shift counts as a value, since the structure is unstable as calculated.", "Its harmonic spectrum, by frozen waves, has a mode of 87i cm⁻¹ at q = (0, 0, 3/2), so the crystal may distort at 0 K, and all of this is for the undistorted structure."]}, "run_times": {"this_property": ["r²SCAN relaxation in a fixed cell, 5 runs (16 atoms, 196 k-points): from 6 s (1 step) to 15 s (4 steps) on 16 vCPUs (AMD EPYC), summing to 50 s.", "r²SCAN DFPT Γ-point phonons with their ground state, 3 runs (16 atoms, 49 k-points): 18 to 22 s each on 16 vCPUs (AMD EPYC), summing to 62 s.", "Together these used 30 vCPU-minutes."]}}